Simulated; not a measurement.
{"material": "Au(001) on C(0001) (graphite structure)", "family": "metal films on covalent crystals", "design": {"metal": "Au(001)", "substrate": "graphite(0001)"}, "interface": "Au(001) on C(0001) (graphite structure)", "metal_structure": "fcc", "model": "A clean film on a clean face, at 0 K. It is strained to a common cell with at least six of its atoms to a layer, and never to a smaller one or a multiple of that, even where the two lattices match, so it usually meets the face at many different sites. The work of adhesion is the work to part them, or twice the metal's surface energy if that is less. The contact angle follows from it by the Young–Dupré equation.", "method": "r²SCAN+rVV10 with PAW at 450 eV, in the DFT code. The learned potential PET-MAD searched for the face's reconstruction and the film's placing, and DFT relaxed the lowest that it found, with the ceramic's lower half held and the film's outer layers rigid. There is no dipole correction. The ceramic's surface energy is for a slab 50 Å thick, with four times the layers of the one under the film and all its atoms free, by r²SCAN+rVV10, with its own PAW datasets and a smooth cutoff centred on 450 eV, with a dipole correction and 0.05 eV of smearing. A slab half as thick gives the same within 1%. Each material's crystal, the ceramic's surface energy, the metal's and an insulator's band edges were calculated once beforehand, and aren't among this design's timed runs. The crystals and edges are from the DFT code, and a surface energy whose method isn't given above is from the DFT code.", "check_against_measurements": {"summary": "This method failed its check. The work of adhesion was compared with published wetting, mostly read at second hand. Nearly all is of liquid drops, whose works were divided by 0.78, the median ratio of the liquids' measured tensions to the calculated surface energies. On 27 pairs, changes were 0.65 J/m² off, where 0.45 was allowed and predicting none gives 0.61, and the values were 0.7 J/m² too high on average, perhaps because the measured faces were oxidised. Changes of metal on one crystal were 0.44 off, against 0.70, and changes of crystal 0.92, against 0.36. The angle was not scored, and the height and the barrier are unchecked. Only six of the listed crystals were compared, and no film of Sb, Bi or a compound.", "properties": {}}, "caution": "Some of these results are doubtful; see the notes after them.", "work_of_adhesion_J_per_m2": 0.49, "work_to_part_J_per_m2": 0.49, "work_to_part_before_sides_relax_J_per_m2": 0.52, "work_to_part_by_PET_MAD_J_per_m2": -0.04, "given_back_as_sides_relax_J_per_m2": {"film": 0.0, "ceramic": 0.03}, "contact_angle_degrees": 130, "metal_surface_energy_J_per_m2": 1.39, "ceramic_surface_energy_mean_of_both_faces_J_per_m2": 0.22, "first_layer_above_highest_ceramic_atom_angstrom": 3.32, "first_layer_to_nearest_ceramic_atom": {"Au–C": {"least_angstrom": 3.32, "mean_angstrom": 3.39, "film_atoms": 7, "film_atoms_near_the_least": 7, "near_means_within_angstrom": 0.35}}, "in_the_top_angstrom_of_a_cell_of_the_bare_face": "2 C", "area_angstrom2": 57.4, "film_principal_strains": [0.0371, -0.0591], "angle_as_laid_between_film_shortest_in_plane_bond_and_face_shortest_repeat_degrees": 5.8, "k_mesh": [4, 3, 1], "structure_relaxed_by_PET_MAD": {"cell_angstrom": [[-1.228, 6.379, 0.0], [-8.593, -2.126, 0.0], [0.0, 0.0, 31.857]], "elements": ["C", "C", "C", "C", "C", "C", "C", "C", "C", "C", "C", "C", "C", "C", "C", "C", "C", "C", "C", "C", "C", "C", "C", "C", "C", "C", "C", "C", "C", "C", "C", "C", "C", "C", "C", "C", "C", "C", "C", "C", "C", "C", "C", "C", "C", "C", "C", "C", "C", "C", "C", "C", "C", "C", "C", "C", "C", "C", "C", "C", "C", "C", "C", "C", "C", "C", "C", "C", "C", "C", "C", "C", "C", "C", "C", "C", "C", "C", "C", "C", "C", "C", "C", "C", "C", "C", "C", "C", "Au", "Au", "Au", "Au", "Au", "Au", "Au", "Au", "Au", "Au", "Au", "Au", "Au", "Au", "Au", "Au", "Au", "Au", "Au", "Au", "Au", "Au", "Au", "Au", "Au", "Au", "Au", "Au"], "positions_angstrom": [[-7.402, -0.017, 5.5], [-8.63, 2.109, 5.5], [-4.947, -0.017, 5.5], [-6.174, 2.109, 5.5], [-7.402, 4.235, 5.5], [-2.492, -0.017, 5.5], [-3.719, 2.109, 5.5], [-4.947, 4.235, 5.5], [-1.264, 6.362, 5.5], [-1.264, 2.109, 5.5], [-2.492, 4.235, 5.5], [-6.174, 0.692, 5.5], [-7.402, 2.818, 5.5], [-3.719, 0.692, 5.5], [-4.947, 2.818, 5.5], [-6.174, 4.944, 5.5], [-1.264, 0.692, 5.5], [-2.492, 2.818, 5.5], [-3.719, 4.944, 5.5], [-7.402, -1.434, 5.5], [-8.63, 0.692, 5.5], [-1.264, 4.944, 5.5], [-7.365, -0.0, 9.065], [-8.593, 2.126, 9.065], [-4.91, 0.0, 9.065], [-6.138, 2.126, 9.065], [-7.365, 4.252, 9.065], [-2.455, 0.0, 9.065], [-3.683, 2.126, 9.065], [-4.91, 4.252, 9.065], [0.0, 0.0, 9.065], [-1.228, 2.126, 9.065], [-2.455, 4.252, 9.065], [-7.365, 1.418, 9.065], [-8.593, 3.544, 9.065], [-4.91, 1.418, 9.065], [-6.138, 3.544, 9.065], [-6.138, -0.709, 9.065], [-2.455, 1.418, 9.065], [-3.683, 3.544, 9.065], [-3.683, -0.709, 9.065], [-8.593, -0.709, 9.065], [-1.228, 3.544, 9.065], [-2.455, 5.67, 9.065], [-7.349, -0.0, 12.821], [-8.576, 2.126, 12.82], [-4.894, -0.001, 12.824], [-6.121, 2.126, 12.822], [-7.349, 4.252, 12.822], [-2.439, -0.001, 12.822], [-3.666, 2.126, 12.822], [-4.894, 4.252, 12.823], [0.016, -0.001, 12.82], [-1.211, 2.126, 12.82], [-2.439, 4.252, 12.82], [-6.121, 0.708, 12.823], [-7.349, 2.834, 12.821], [-3.666, 0.708, 12.823], [-4.894, 2.834, 12.823], [-6.121, 4.96, 12.823], [-1.211, 0.708, 12.82], [-2.439, 2.834, 12.82], [-3.666, 4.96, 12.822], [-7.349, -1.418, 12.821], [-8.576, 0.708, 12.82], [-1.211, 4.96, 12.82], [-7.301, 0.033, 16.499], [-8.527, 2.159, 16.498], [-4.845, 0.033, 16.485], [-6.073, 2.159, 16.49], [-7.301, 4.285, 16.498], [-2.391, 0.032, 16.487], [-3.618, 2.16, 16.484], [-4.845, 4.286, 16.484], [-9.755, 4.285, 16.499], [-1.162, 2.158, 16.495], [-2.39, 4.284, 16.489], [-7.3, 1.45, 16.496], [-8.528, 3.577, 16.5], [-4.846, 1.452, 16.484], [-6.073, 3.577, 16.49], [-6.073, -0.676, 16.495], [-2.39, 1.45, 16.486], [-3.617, 3.577, 16.484], [-3.617, -0.675, 16.484], [-8.528, -0.676, 16.5], [-1.163, 3.576, 16.493], [-2.39, 5.702, 16.49], [-12.636, 6.092, 20.065], [-10.883, 3.662, 20.07], [-10.35, 7.6, 20.064], [-14.92, 4.579, 20.074], [-13.161, 2.141, 20.071], [-17.19, 3.045, 20.051], [-16.673, 7.008, 20.06], [-12.37, 8.067, 22.177], [-10.615, 5.636, 22.175], [-8.863, 3.206, 22.173], [-14.653, 6.55, 22.179], [-12.898, 4.12, 22.178], [-16.932, 5.03, 22.174], [-15.18, 2.602, 22.177], [-12.63, 6.097, 24.307], [-10.876, 3.667, 24.307], [-10.35, 7.616, 24.307], [-14.91, 4.578, 24.307], [-13.156, 2.148, 24.307], [-17.19, 3.06, 24.307], [-16.663, 7.008, 24.307], [-12.367, 8.072, 26.357], [-10.613, 5.642, 26.357], [-8.86, 3.212, 26.357], [-14.647, 6.553, 26.357], [-12.893, 4.123, 26.357], [-16.926, 5.034, 26.357], [-15.173, 2.604, 26.357]]}, "structure_relaxed_by_DFT": {"cell_angstrom": [[-1.228, 6.379, 0.0], [-8.593, -2.126, 0.0], [0.0, 0.0, 31.857]], "elements": ["C", "C", "C", "C", "C", "C", "C", "C", "C", "C", "C", "C", "C", "C", "C", "C", "C", "C", "C", "C", "C", "C", "C", "C", "C", "C", "C", "C", "C", "C", "C", "C", "C", "C", "C", "C", "C", "C", "C", "C", "C", "C", "C", "C", "C", "C", "C", "C", "C", "C", "C", "C", "C", "C", "C", "C", "C", "C", "C", "C", "C", "C", "C", "C", "C", "C", "C", "C", "C", "C", "C", "C", "C", "C", "C", "C", "C", "C", "C", "C", "C", "C", "C", "C", "C", "C", "C", "C", "Au", "Au", "Au", "Au", "Au", "Au", "Au", "Au", "Au", "Au", "Au", "Au", "Au", "Au", "Au", "Au", "Au", "Au", "Au", "Au", "Au", "Au", "Au", "Au", "Au", "Au", "Au", "Au"], "positions_angstrom": [[-7.402, -0.017, 5.5], [-8.63, 2.109, 5.5], [-4.947, -0.017, 5.5], [-6.174, 2.109, 5.5], [-7.402, 4.235, 5.5], [-2.492, -0.017, 5.5], [-3.719, 2.109, 5.5], [-4.947, 4.235, 5.5], [-1.264, 6.362, 5.5], [-1.264, 2.109, 5.5], [-2.492, 4.235, 5.5], [-6.174, 0.692, 5.5], [-7.402, 2.818, 5.5], [-3.719, 0.692, 5.5], [-4.947, 2.818, 5.5], [-6.174, 4.944, 5.5], [-1.264, 0.692, 5.5], [-2.492, 2.818, 5.5], [-3.719, 4.944, 5.5], [-7.402, -1.434, 5.5], [-8.63, 0.692, 5.5], [-1.264, 4.944, 5.5], [-7.365, 0.0, 9.065], [-8.593, 2.126, 9.065], [-4.91, 0.0, 9.065], [-6.138, 2.126, 9.065], [-7.365, 4.252, 9.065], [-2.455, 0.0, 9.065], [-3.683, 2.126, 9.065], [-4.91, 4.252, 9.065], [0.0, 0.0, 9.065], [-1.228, 2.126, 9.065], [-2.455, 4.252, 9.065], [-7.365, 1.418, 9.065], [-8.593, 3.544, 9.065], [-4.91, 1.418, 9.065], [-6.138, 3.544, 9.065], [-6.138, -0.709, 9.065], [-2.455, 1.418, 9.065], [-3.683, 3.544, 9.065], [-3.683, -0.709, 9.065], [-8.593, -0.709, 9.065], [-1.228, 3.544, 9.065], [-2.455, 5.67, 9.065], [-7.352, -0.01, 12.666], [-8.579, 2.116, 12.666], [-4.897, -0.01, 12.668], [-6.124, 2.116, 12.667], [-7.352, 4.242, 12.667], [-2.442, -0.01, 12.668], [-3.669, 2.116, 12.669], [-4.897, 4.242, 12.669], [0.014, -0.01, 12.667], [-1.214, 2.116, 12.667], [-2.442, 4.242, 12.668], [-6.125, 0.698, 12.667], [-7.353, 2.824, 12.666], [-3.67, 0.698, 12.668], [-4.898, 2.824, 12.668], [-6.125, 4.95, 12.668], [-1.215, 0.698, 12.667], [-2.443, 2.824, 12.668], [-3.67, 4.95, 12.668], [-7.353, -1.428, 12.666], [-8.58, 0.698, 12.666], [-1.215, 4.95, 12.667], [-7.306, 0.04, 16.108], [-8.533, 2.166, 16.11], [-4.851, 0.039, 16.123], [-6.078, 2.165, 16.115], [-7.306, 4.292, 16.109], [-2.396, 0.039, 16.12], [-3.624, 2.166, 16.123], [-4.851, 4.292, 16.125], [-9.76, 4.291, 16.114], [-1.167, 2.164, 16.118], [-2.396, 4.291, 16.118], [-7.304, 1.457, 16.108], [-8.532, 3.583, 16.106], [-4.85, 1.458, 16.12], [-6.078, 3.584, 16.117], [-6.077, -0.669, 16.113], [-2.394, 1.457, 16.124], [-3.621, 3.583, 16.121], [-3.621, -0.668, 16.12], [-8.532, -0.669, 16.111], [-1.167, 3.583, 16.118], [-2.394, 5.709, 16.124], [-12.632, 6.092, 19.439], [-10.878, 3.665, 19.438], [-10.353, 7.613, 19.44], [-14.913, 4.57, 19.44], [-13.159, 2.142, 19.437], [-17.196, 3.059, 19.442], [-16.667, 7.003, 19.445], [-12.37, 8.068, 21.514], [-10.617, 5.638, 21.516], [-8.863, 3.209, 21.516], [-14.647, 6.546, 21.515], [-12.894, 4.117, 21.514], [-16.928, 5.03, 21.518], [-15.174, 2.599, 21.516], [-12.633, 6.092, 23.611], [-10.879, 3.662, 23.611], [-10.353, 7.611, 23.611], [-14.912, 4.573, 23.611], [-13.159, 2.143, 23.611], [-17.192, 3.055, 23.611], [-16.666, 7.003, 23.611], [-12.37, 8.066, 25.661], [-10.616, 5.636, 25.661], [-8.862, 3.207, 25.661], [-14.649, 6.548, 25.661], [-12.896, 4.118, 25.661], [-16.929, 5.029, 25.661], [-15.175, 2.599, 25.661]]}, "notes_on_the_results": {"warnings": ["The ceramic's top, from which the height is taken, is at its highest C, and 0.23 Å above the bare face's. Of the atoms in its outer 1 Å, 22 of 22 C have risen by 0.21 to 0.23 Å.", "The ceramic itself would cleave for less than the work of adhesion, at 0.43 J/m².", "The film lies on a thinner slab than the surface energy is for, and wasn't tried on a thicker one.", "PET-MAD has no long-range dispersion, and widens the gaps between this crystal's layers. The lowest is held 6% too wide. DFT may have stopped before the upper ones closed, so a rise of the whole top layer isn't the film's doing, and the work to part may be a little low.", "The film lies far from the ceramic, and its relaxation tested each atom's force but not the net pull on the film. So it may lie a little high, which would make the work to part a little low."]}, "run_times": ["search of a film's placings with PET-MAD (116 atoms): 135 s on 16 vCPUs (AMD EPYC).", "r²SCAN+rVV10 relaxation of a slab, 5 runs (28 to 116 atoms): 42 to 289 s each on 16 vCPUs (AMD EPYC, Intel Xeon)."]}